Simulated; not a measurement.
{"film": "amorphous Ga–Zn oxide (Ga:Zn = 1:1)", "defect": "one added H", "series": "Added H atoms in amorphous Ga–Zn oxide (Ga:Zn = 1:1), from site to site", "method": "Plane-wave PAW DFT in our DFT code, at the one k-point (¼, ¼, ¼) and at the film's own fixed lattice. r²SCAN found the structures, with the middle of a smooth cutoff at 330 eV in the searches and then at 540 eV. HSE06, DD-PBE0 and HISS are single points at those structures, at 510 eV. DD-PBE0 has 1/ε∞ = 0.306 of exact exchange, by the film's calculated ε∞, and HISS is a double range-separated hybrid. An even number of electrons was relaxed without spin, and then tested for a lower magnetic state in r²SCAN, but in the hybrids only at saddles with a narrow gap. \"HSE06, relaxed\" is no single point, but has each structure converged again in HSE06. At each charge DFT relaxed starting structures about the site, and for a full shell that stayed there a learned potential proposed more. The lowest form at the site was taken, which needn't be the lowest in the cell. Where hops were searched, it then settled, step by step, into any lower minimum that it reaches with its electrons kept, either over less than 0.2 eV or, if that minimum is no hop away, by a way no higher than its lowest hop. Values are for the settled form unless they say otherwise. H was searched throughout one sphere, of radius 3.5 Å about an O, so its forms lie at different places. At +1 it's a hydroxyl. At −1 it was searched as H⁻ on metal, and separately as a hydroxyl beside two electrons that metals trap within 4.2 Å of the H, and a level takes the lower of those in each method unless it says otherwise. That second search mostly began by drawing two metals together as the O between them made way. It had no learned potential, hops or settling, so how fast its form arises is unknown, and charge 0 wasn't started from it. A hop moves an O or H by over 1.5 Å to another site, or changes what an H is bonded to. It keeps any trapped electrons at every minimum and saddle on its way, and in r²SCAN has a barrier back of at least 0.15 eV. Its barrier is r²SCAN's highest saddle over the start, with no zero-point energy or correction for images. Where it has several, those within 0.1 eV of that one were tested too, and some lower ones, as where its prefactor is large. Its rate adds the waiting time over any of them that lengthens the wait by a quarter or more in some method. An untested one may still be the slowest. A rate is along that one way, and counts no time in any minimum but the start. A hop's end may fall further. A single hop may be undone, so these aren't the activation energies of diffusion. Climbing-image nudged elastic bands (NEBs) ran towards the likeliest neighbouring minima. A saddle was sought at each hump, and any that converged was relaxed down both sides, until saddles, or NEBs with no hump, joined the two ends, or a few rounds had run. The lowest hops found are given, with each sort of end in turn. Rates are from harmonic transition-state theory with quantum modes and no thermal expansion, times Skodje and Truhlar's tunnelling factor for a parabolic barrier. A prefactor is one saddle's rate divided by exp(−barrier/kT), so it includes the zero-point energy, which the barrier leaves out. Every method's rate has r²SCAN's prefactor, in which any other mode within 15 cm⁻¹ of zero counts as 15. The modes are the whole cell's, at the lower cutoff. Structures and charges are r²SCAN's. In, Ga and Zn count as bonded to O within 2.65, 2.35 and 2.5 Å, and to H within 2.45, 2.2 and 2.25. A bond to O is broken or made if it passes that by 0.15 Å on both sides. Coordinates are in Å from the O, the vacant site, the H or the middle of two H.", "film's_making": "The film is modelled by 8 cubic, periodic and stoichiometric cells of 162 atoms, with no surface and no hydrogen of their own. A learned potential cooled each from a melt, at 10 K/ps from 1,900 to 700 K, at no pressure. r²SCAN relaxed the cells to zero pressure, though a cube keeps a shear stress of about 1 GPa, and aged them: it put a vacancy (neutral, and +2) or a proton at each O, or a hydride beside each metal atom, relaxed, undid that and relaxed again, and kept any form that was over 0.04 eV lower with no O–O or metal–metal bond. A wider search can still find lower ones. A sputtered or ALD film isn't made so, and its structure may differ.", "known_errors": "At 34 sites r²SCAN's search was repeated with twice the effort and another seed. Of their 50 lowest barriers, 37 stayed within 0.05 eV. The rest moved by a median of 24%, and three several-fold, mostly as the defect began in another form. At the full cutoff and with opposite finite differences, 12 hops' r²SCAN prefactors moved by 0.08 of a decade (root mean square; 20%), but the harmonic approximation itself wasn't tested. Converged again in cells eight times as large, in r²SCAN at the lower cutoff, 61 barriers moved by 0.10 eV (root mean square; 12% of their mean), and most where the defect rearranges the film widely. Nine more had saddles whose filled level lay over r²SCAN's conduction edge or within 0.3 eV of it, and at least four of those ionised. Even with their electrons kept at the defect, the nine fell by 25% on average (17% in HSE06 at those structures), and two by over 75%. At the same structures, 31 r²SCAN barriers differed in VASP by 0.05 eV (root mean square; 6%). Against the RPA at the same structures, 36 barriers of defects with H were on average 12% lower in r²SCAN, and 7 to 8% in HSE06 and DD-PBE0, while HISS's scattered by 12%. For 24 of bare vacancies, the root mean square difference was 5% in HSE06 and DD-PBE0, 10% in r²SCAN and 14% in HISS. ", "lab_check": "We found no measurement of single hops in a film, or of H⁻'s, so only H⁺'s long-range diffusion was tested. For H⁺ in crystalline In₂O₃, HSE06's diffusivity at 450 °C was 6 times the measured one, within our bar of 30 times, but its activation energy was 44% (0.21 eV) too high, which misses our bar of 25%. In amorphous InGaZnO₄, HSE06's diffusivity (a geometric mean of eight cells) was off from four measured ones by a factor of 12 (from the logarithms' root mean square), within the bar of 30, being about 12 times too low at 100 °C and 19 times too high at 400. Its activation energy was 54% (0.44 eV) over the slope through those four, which misses the bar of 25%, and the other methods' were 46 to 68% over. The search was widened after the first comparison, in which HSE06 had a factor of 14 and 61%. The four are from one study, by way of a later paper's figure, of films rich in H whose ratio we took to be 1:1:1, and don't lie on one line: deuterium's slope up to 200 °C is 0.89 eV, and H's from 300 °C is 1.29. In crystalline ZnO, where we set no bar as measured slopes disagree, HSE06's diffusivity at 300 °C was about 85 times two measured ones, which traps may lower. Models of films' anneals and transistors' drift that were built on like calculations have missed their tests against measurements.", "cell": {"atoms": "Ga36 Zn36 O90", "side_Å": 12.71, "film's_density_g/cm³": 5.17}, "site": "cell 3, site 80, an O that was chosen at random, apart from its cell's others", "charges": [{"charge": "+1", "start": {"hydrogen_is": "a hydroxyl", "hydrogen": [{"nearest_O_Å": 0.979, "next_O_Å": 1.73, "between_those_O_Å": 2.67, "nearest_O's_metals": "Ga at 1.97 Å (5 O), Zn at 2.08 Å (4 O), Zn at 2.10 Å (5 O)", "Bader_charge_e": 0.61}]}, "search": "16 relaxations at neighbouring places, 52 NEBs and 66 saddles", "hops": [{"hop": "the proton moves to another O", "saddles_on_the_way": 3, "at_the_highest": "H turns on its O", "H_moves_Å": [3.84], "film's_change": {"furthest_move": "Zn by 2.23 Å", "move_over_0.5_Å": "4 Zn, 6 O and 1 Ga", "bonds_broken": "1 Ga–O and 2 Zn–O", "bonds_made": "1 Ga–O and 5 Zn–O"}, "saddle": {"its_unstable_mode_moves_most": "H", "hydrogen": [{"nearest_O_Å": 0.968, "next_O_Å": 2.12, "between_those_O_Å": 2.98, "nearest_O's_metals": "Ga at 1.89 Å (4 O), Ga at 1.90 Å (4 O)", "Bader_charge_e": 0.58}], "atoms_within_3.5_Å_of_the_moving_H_xyz": "H 0.00 0.00 0.00; O 0.65 0.67 0.27; O -0.78 -1.95 0.27; Zn -2.13 -0.31 0.18; O -1.44 -0.05 -1.68; Ga 1.87 0.62 -1.17; Ga -0.29 2.26 0.72; O 1.87 -1.25 -1.13; Ga 1.15 -2.24 0.35; O -1.76 1.24 1.36; Zn -0.96 -1.99 -1.82; O 0.99 1.17 -2.69; O -0.74 2.97 -0.90; Zn -0.90 1.89 -2.53; O 1.65 -1.96 2.06; Ga -1.41 0.47 3.10", "imaginary_wavenumber_cm⁻¹": 212}, "end": {"hydrogen_is": "a hydroxyl", "hydrogen": [{"nearest_O_Å": 0.976, "next_O_Å": 2.25, "between_those_O_Å": 3.08, "nearest_O's_metals": "Ga at 1.92 Å (4 O), Ga at 1.93 Å (4 O)", "Bader_charge_e": 0.61}]}, "end_over_the_start_eV": {"r²SCAN": 0.33, "HSE06": 0.38, "DD-PBE0": 0.42, "HISS": 0.46, "HSE06, relaxed": 0.37}, "barrier_eV": {"r²SCAN": 0.67, "HSE06": 0.73, "DD-PBE0": 0.77, "HISS": 0.83, "HSE06, relaxed": 0.73}, "barrier's_range_across_methods": {"eV": 0.16, "percent_of_their_mean": 22}, "zero-point_change_eV": -0.03, "rates": {"100 °C": {"prefactor_THz": 5.6, "log10_of_the_rate_per_second": {"r²SCAN": 3.7, "HSE06": 2.9, "DD-PBE0": 2.3, "HISS": 1.5, "HSE06, relaxed": 2.9}, "range_in_decades": 2.2, "H's_rate_over_D's": 1.2}, "250 °C": {"prefactor_THz": 5.3, "log10_of_the_rate_per_second": {"r²SCAN": 6.3, "HSE06": 5.7, "DD-PBE0": 5.3, "HISS": 4.7, "HSE06, relaxed": 5.7}, "range_in_decades": 1.5, "H's_rate_over_D's": 1.1}, "400 °C": {"prefactor_THz": 5.2, "log10_of_the_rate_per_second": {"r²SCAN": 7.7, "HSE06": 7.3, "DD-PBE0": 6.9, "HISS": 6.5, "HSE06, relaxed": 7.3}, "range_in_decades": 1.2, "H's_rate_over_D's": 1.2}}}, {"hop": "the proton moves to another O", "saddles_on_the_way": 3, "H_moves_Å": [1.85], "film's_change": {"furthest_move": "Zn by 2.27 Å", "move_over_0.5_Å": "3 Zn, 7 O and 2 Ga", "bonds_broken": "2 Ga–O and 2 Zn–O", "bonds_made": "2 Ga–O and 5 Zn–O"}, "saddle": {"its_unstable_mode_moves_most": "H", "hydrogen": [{"nearest_O_Å": 1.203, "next_O_Å": 1.24, "between_those_O_Å": 2.39, "nearest_O's_metals": "Ga at 1.90 Å (4 O), Zn at 2.10 Å (5 O), Zn at 2.23 Å (4 O), Zn at 2.44 Å (5 O)", "Bader_charge_e": 0.61}], "atoms_within_3.5_Å_of_the_moving_H_xyz": "H 0.00 0.00 0.00; O 0.18 0.42 1.11; O -0.65 -0.31 -1.01; Ga -1.65 0.85 0.85; Zn 0.60 -1.72 1.53; Zn 0.05 0.84 -2.39; Ga -1.16 -2.18 -0.76; O -1.20 -2.14 1.07; O -1.25 2.52 0.11; Zn 0.75 2.74 0.57; O 1.96 -2.30 0.37; O -3.19 0.29 0.00; O 2.55 1.91 0.48; Zn -2.63 -0.12 -1.88; O 1.93 0.90 -2.44; Zn 0.06 0.52 3.20; O -2.06 0.34 2.64; O 0.20 -3.02 -1.60", "imaginary_wavenumber_cm⁻¹": 917}, "end": {"hydrogen_is": "a hydroxyl", "hydrogen": [{"nearest_O_Å": 0.989, "next_O_Å": 1.73, "between_those_O_Å": 2.65, "nearest_O's_metals": "Zn at 1.96 Å (4 O), Ga at 2.02 Å (4 O), Zn at 2.20 Å (4 O)", "Bader_charge_e": 0.61}]}, "end_over_the_start_eV": {"r²SCAN": 0.8, "HSE06": 0.86, "DD-PBE0": 0.89, "HISS": 0.93, "HSE06, relaxed": 0.85}, "barrier_eV": {"r²SCAN": 1.03, "HSE06": 1.09, "DD-PBE0": 1.14, "HISS": 1.2, "HSE06, relaxed": 1.09}, "barrier's_range_across_methods": {"eV": 0.17, "percent_of_their_mean": 15}, "zero-point_change_eV": -0.15, "rates": {"100 °C": {"prefactor_THz": 800.0, "log10_of_the_rate_per_second": {"r²SCAN": 1.0, "HSE06": 0.2, "DD-PBE0": -0.4, "HISS": -1.3, "HSE06, relaxed": 0.2}, "range_in_decades": 2.3, "H's_rate_over_D's": 4.2}, "250 °C": {"prefactor_THz": 230.0, "log10_of_the_rate_per_second": {"r²SCAN": 4.4, "HSE06": 3.9, "DD-PBE0": 3.4, "HISS": 2.8, "HSE06, relaxed": 3.9}, "range_in_decades": 1.6, "H's_rate_over_D's": 2.8}, "400 °C": {"prefactor_THz": 120.0, "log10_of_the_rate_per_second": {"r²SCAN": 6.4, "HSE06": 5.9, "DD-PBE0": 5.6, "HISS": 5.1, "HSE06, relaxed": 5.9}, "range_in_decades": 1.3, "H's_rate_over_D's": 2.3}}}, {"hop": "the proton moves to another O", "saddles_on_the_way": 4, "H_moves_Å": [2.93], "film's_change": {"furthest_move": "Zn by 2.17 Å", "move_over_0.5_Å": "3 Zn, 11 O and 1 Ga", "bonds_broken": "3 Ga–O and 2 Zn–O", "bonds_made": "1 Ga–O and 5 Zn–O"}, "saddle": {"its_unstable_mode_moves_most": "H", "hydrogen": [{"nearest_O_Å": 1.204, "next_O_Å": 1.26, "between_those_O_Å": 2.45, "nearest_O's_metals": "Ga at 1.83 Å (4 O), Zn at 1.91 Å (4 O)", "Bader_charge_e": 0.62}], "atoms_within_3.5_Å_of_the_moving_H_xyz": "H 0.00 0.00 0.00; O 0.60 -1.01 -0.27; O -0.78 0.89 0.44; Zn -0.51 -1.95 0.97; Ga 2.43 -0.97 -0.20; O -2.03 -0.08 -1.83; Zn -1.07 0.77 2.39; Ga -2.59 0.84 -0.15; O 1.59 2.24 -0.15; Zn -0.36 2.85 -0.08; O -2.31 -1.81 0.34; O -0.32 -1.03 2.79; O 2.64 -0.19 1.51; Zn -1.00 1.16 -2.77; Ga 2.30 1.64 1.47; O 0.97 1.49 2.73; Ga 2.11 1.73 -1.81; Ga -2.28 -1.93 -1.48; O 3.05 0.16 -1.58; Ga 1.61 -1.05 2.86; O 0.83 1.35 -3.07", "imaginary_wavenumber_cm⁻¹": 906}, "end": {"hydrogen_is": "a hydroxyl", "hydrogen": [{"nearest_O_Å": 0.972, "next_O_Å": 2.01, "between_those_O_Å": 2.63, "nearest_O's_metals": "Ga at 1.87 Å (4 O), Zn at 1.95 Å (4 O)", "Bader_charge_e": 0.61}]}, "end_over_the_start_eV": {"r²SCAN": 0.49, "HSE06": 0.53, "DD-PBE0": 0.56, "HISS": 0.58, "HSE06, relaxed": 0.52}, "barrier_eV": {"r²SCAN": 1.06, "HSE06": 1.18, "DD-PBE0": 1.27, "HISS": 1.4, "HSE06, relaxed": 1.19}, "barrier's_range_across_methods": {"eV": 0.34, "percent_of_their_mean": 28}, "zero-point_change_eV": -0.18, "other_saddles_that_slow_it": [{"over_r²SCAN's_highest_eV": {"r²SCAN": -0.1, "HSE06": -0.13, "DD-PBE0": -0.16, "HISS": -0.2}, "imaginary_wavenumber_cm⁻¹": 129, "zero-point_change_eV": -0.07, "prefactor_THz": {"100 °C": 130.0, "250 °C": 110.0, "400 °C": 100.0}}], "rates": {"100 °C": {"prefactor_THz": 1100.0, "log10_of_the_rate_per_second": {"r²SCAN": 0.5, "HSE06": -1.0, "DD-PBE0": -2.2, "HISS": -3.9, "HSE06, relaxed": -1.0}, "range_in_decades": 4.4, "H's_rate_over_D's": 3.0}, "250 °C": {"prefactor_THz": 330.0, "log10_of_the_rate_per_second": {"r²SCAN": 4.1, "HSE06": 3.0, "DD-PBE0": 2.2, "HISS": 1.0, "HSE06, relaxed": 3.0}, "range_in_decades": 3.2, "H's_rate_over_D's": 2.3}, "400 °C": {"prefactor_THz": 180.0, "log10_of_the_rate_per_second": {"r²SCAN": 6.2, "HSE06": 5.3, "DD-PBE0": 4.7, "HISS": 3.7, "HSE06, relaxed": 5.3}, "range_in_decades": 2.4, "H's_rate_over_D's": 1.9}}, "notes": ["Its rates, and H's over D's (in r²SCAN), count the other saddle given too, while the barrier and the prefactor beside them are those of r²SCAN's highest alone. A height over it is from single points at both saddles, as the search left them, with spin tested only at a narrow gap. Relaxed HSE06 takes HSE06's."]}], "notes": ["The search ended while the defect was still finding lower forms, so few of this one's hops were tried."]}, {"charge": "−1", "start": {"hydrogen_is": "H on metal", "hydrogen": [{"nearest_O_Å": 2.503, "its_metals": "Zn at 1.69 Å (4 O), Zn at 1.71 Å (3 O)", "Bader_charge_e": -0.41}]}, "search": "22 relaxations at neighbouring places, 13 NEBs and 19 saddles", "ionising": "It can give electrons to the conduction band, as it becomes a hydroxyl. In r²SCAN the lowest such way found has its top 1.44 eV over the start. That is only an upper bound, and has no rate, since the band lies well over its true edge at this k-point.", "hops": [{"hop": "H moves among the metals", "saddles_on_the_way": 1, "H_moves_Å": [2.07], "film's_change": {"furthest_move": "Zn by 1.15 Å", "move_over_0.5_Å": "1 Zn", "bonds_broken": "1 Zn–O", "bonds_made": "1 Zn–O"}, "saddle": {"its_unstable_mode_moves_most": "H", "hydrogen": [{"nearest_O_Å": 2.449, "its_metals": "Zn at 1.57 Å (3 O)", "Bader_charge_e": -0.39}], "atoms_within_3.5_Å_of_the_moving_H_xyz": "H 0.00 0.00 0.00; Zn 1.10 0.89 -0.67; O -1.90 -1.52 0.31; Zn -1.71 0.93 -1.69; O -0.52 2.51 -1.07; O -0.14 1.96 2.05; O 1.72 0.20 -2.35; Ga -1.26 -2.16 1.90; O 2.42 2.05 0.27; Zn -0.62 0.47 3.10; Ga -0.68 3.07 0.69; Zn 1.96 -1.46 2.22; Ga -3.20 -0.30 0.78; O -1.52 -0.88 -2.83; Zn -1.84 -2.48 -1.38; O -0.02 -1.42 3.07; Zn 1.74 1.93 2.17; O 0.07 -3.11 -1.46; O -3.29 0.95 -0.55; Zn 0.34 -0.52 -3.41", "imaginary_wavenumber_cm⁻¹": 216}, "end": {"hydrogen_is": "H on metal", "hydrogen": [{"nearest_O_Å": 2.641, "its_metals": "Zn at 1.59 Å (3 O), Zn at 1.91 Å (4 O)", "Bader_charge_e": -0.42}]}, "end_over_the_start_eV": {"r²SCAN": -0.02, "HSE06": -0.02, "DD-PBE0": -0.01, "HISS": 0.01, "HSE06, relaxed": -0.02}, "barrier_eV": {"r²SCAN": 0.24, "HSE06": 0.26, "DD-PBE0": 0.26, "HISS": 0.27, "HSE06, relaxed": 0.26}, "barrier's_range_across_methods": {"eV": 0.03, "percent_of_their_mean": 12}, "zero-point_change_eV": -0.04, "rates": {"100 °C": {"prefactor_THz": 19.0, "log10_of_the_rate_per_second": {"r²SCAN": 10.0, "HSE06": 9.7, "DD-PBE0": 9.7, "HISS": 9.6, "HSE06, relaxed": 9.7}, "range_in_decades": 0.4, "H's_rate_over_D's": 1.4}, "250 °C": {"prefactor_THz": 16.0, "log10_of_the_rate_per_second": {"r²SCAN": 10.9, "HSE06": 10.7, "DD-PBE0": 10.7, "HISS": 10.6, "HSE06, relaxed": 10.7}, "range_in_decades": 0.3, "H's_rate_over_D's": 1.3}, "400 °C": {"prefactor_THz": 15.0, "log10_of_the_rate_per_second": {"r²SCAN": 11.4, "HSE06": 11.2, "DD-PBE0": 11.2, "HISS": 11.1, "HSE06, relaxed": 11.2}, "range_in_decades": 0.2, "H's_rate_over_D's": 1.3}}}, {"hop": "from H on metal to a hydroxyl", "saddles_on_the_way": 1, "H_moves_Å": [2.1], "film's_change": {"furthest_move": "O by 0.57 Å", "move_over_0.5_Å": "1 O", "bonds_broken": "2 Zn–O"}, "saddle": {"its_unstable_mode_moves_most": "H", "hydrogen": [{"nearest_O_Å": 1.335, "next_O_Å": 2.59, "between_those_O_Å": 2.58, "nearest_O's_metals": "Ga at 1.84 Å (4 O), Ga at 1.88 Å (5 O), Zn at 2.43 Å (4 O)", "its_metals": "Zn at 1.71 Å (2 O), Zn at 1.82 Å (4 O)", "Bader_charge_e": -0.01}], "atoms_within_3.5_Å_of_the_moving_H_xyz": "H 0.00 0.00 0.00; O -0.69 1.14 0.10; Zn 1.44 -0.91 0.16; Zn -1.29 -1.07 -0.70; Ga -0.40 1.28 1.91; O -1.38 0.17 -2.19; Ga -0.62 1.97 -1.59; O 0.28 -0.15 2.85; O 2.81 0.08 1.25; O -2.91 -0.96 0.44; O 2.11 -2.05 -1.16; O 0.93 1.98 -2.59; O 0.84 2.61 2.07", "imaginary_wavenumber_cm⁻¹": 1042}, "end": {"hydrogen_is": "a hydroxyl", "hydrogen": [{"nearest_O_Å": 1.001, "next_O_Å": 2.41, "between_those_O_Å": 2.65, "nearest_O's_metals": "Ga at 1.89 Å (4 O), Ga at 1.93 Å (5 O)", "Bader_charge_e": 0.44}], "trapped_electrons": {"of_the_highest_filled_level": "Zn with 2 O has 23% (and gains 0.60 e), Zn with 3 O has 16% (and gains 0.39 e)", "closest_of_those_metals": "Zn–Zn at 2.65 Å, against 3.28 in the perfect film"}}, "end_over_the_start_eV": {"r²SCAN": 1.3, "HSE06": 1.31, "DD-PBE0": 1.39, "HISS": 1.55, "HSE06, relaxed": 1.3}, "barrier_eV": {"r²SCAN": 1.61, "HSE06": 1.68, "DD-PBE0": 1.76, "HISS": 1.92, "HSE06, relaxed": 1.68}, "barrier's_range_across_methods": {"eV": 0.3, "percent_of_their_mean": 18}, "zero-point_change_eV": -0.08, "rates": {"100 °C": {"prefactor_THz": 360.0, "log10_of_the_rate_per_second": {"HSE06": -8.2, "DD-PBE0": -9.3, "HISS": -11.3, "HSE06, relaxed": -8.2}, "range_in_decades": 3.2, "H's_rate_over_D's": 2.8}, "250 °C": {"prefactor_THz": 160.0, "log10_of_the_rate_per_second": {"HSE06": -2.0, "DD-PBE0": -2.8, "HISS": -4.3, "HSE06, relaxed": -2.0}, "range_in_decades": 2.3, "H's_rate_over_D's": 2.0}, "400 °C": {"prefactor_THz": 120.0, "log10_of_the_rate_per_second": {"HSE06": 1.5, "DD-PBE0": 0.9, "HISS": -0.3, "HSE06, relaxed": 1.5}, "range_in_decades": 1.8, "H's_rate_over_D's": 1.7}}, "notes": ["At the saddle, in r²SCAN, the highest filled level lies over the conduction edge or within 0.3 eV of it, so in a larger cell the band may take its electrons.", "At the end, in r²SCAN, the highest filled level lies over the conduction edge or within 0.3 eV of it, so in a larger cell the band may take its electrons."]}]}], "note_on_the_runs": "A run of rough relaxations has up to four, with the time of all and the steps of the longest.", "run_times": ["rough r²SCAN relaxations of a search, in our DFT code, 10 runs (163 atoms): 319 to 930 s each on 4 vCPUs (AMD EPYC, Intel Xeon).", "rough r²SCAN bands, with their saddles and descents, in our DFT code, 49 runs (163 atoms): 481 to 4,620 s each on 4 vCPUs (AMD EPYC, Intel Xeon).", "rough r²SCAN bands, with their saddles and descents, in our DFT code, 16 runs (163 atoms): 111 to 2,957 s each on 8 vCPUs (AMD EPYC, Intel Xeon).", "r²SCAN saddle search and single point, in our DFT code, 6 runs (163 atoms): 188 to 593 s each on 8 vCPUs (AMD EPYC, Intel Xeon).", "single points in HSE06, DD-PBE0, HISS, with the search for lower states, in our DFT code, 10 runs (163 atoms): 38 to 61 s each on one H100.", "HSE06 saddle search and single point, in our DFT code, 5 runs (163 atoms): 24 to 30 s each on one H100.", "r²SCAN relaxation and single point, in our DFT code, 5 runs (163 atoms): 233 to 603 s each on 8 vCPUs (Intel Xeon).", "HSE06 relaxation and single point, in our DFT code, 5 runs (163 atoms): 21 to 35 s each on one H100.", "the whole cell's rough r²SCAN force constants, by finite differences, in our DFT code, 9 runs (163 atoms): 165 to 221 s each on one H100.", "single points in r²SCAN, HSE06, DD-PBE0, HISS, with the search for lower states, in our DFT code, 4 runs (163 atoms): 42 to 70 s each on one H100."]}